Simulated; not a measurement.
{"formula": "Zn2InGaO5", "space_group": "Cm", "property": "elastic stiffness", "method": {"name": "r²SCAN, from the stresses under strains of about 1% with the atoms relaxed, at 0 K", "program": "dft", "known_error": "In our tests of r²SCAN on semiconductors and insulators without moments, the bulk modulus was typically 6% from the measured one (167 crystals), and the shear modulus 4%, mostly too high (57)."}, "notes": ["The constants are the independent ones, in Voigt's notation, with x along a and y in the plane of a and b.", "The first three moduli are a polycrystal's, as Hill's means of Reuss's and Voigt's bounds, and they give the sound speeds and the Debye temperature. The hydrostatic bulk modulus is a single crystal's, in the limit of zero pressure. The minimum conductivity is Cahill's estimate of what vibrations alone would carry in the same solid fully disordered, at high temperature, and isn't the crystal's.", "An elastically stable crystal can still have unstable vibrations.", "The remaining notes are on the crystal's structure and ground state.", "The gap of an oxide of Zn, Cd, In or tetravalent Sn in r²SCAN is often half the real one."], "caution": "The crystal's structure or ground state is in some doubt; see the notes after the results.", "values": {"bulk_modulus_GPa": 161, "shear_modulus_GPa": 56.2, "young_modulus_GPa": 151, "poisson_ratio": 0.34, "elastically_stable": true, "elastic_constants_GPa": {"C11": 252, "C12": 146, "C13": 119, "C22": 263, "C23": 120, "C33": 190, "C44": 61.7, "C55": 60.3, "C66": 54.2, "C15": 0.6, "C25": 0.4, "C35": 0.7, "C46": -0.3}, "density_g_per_cm3": 6.2, "hydrostatic_bulk_modulus_GPa": 158, "bulk_modulus_bounds_GPa": [158, 164], "shear_modulus_bounds_GPa": [55.8, 56.6], "universal_anisotropy_index": 0.11, "bulk_over_shear_modulus": 2.86, "young_moduli_along_x_y_z_GPa": [150, 160, 120], "linear_compressibilities_along_x_y_z_per_TPa": [1.54, 1.39, 3.41], "longitudinal_sound_speed_km_per_s": 6.17, "transverse_sound_speed_km_per_s": 3.01, "mean_sound_speed_km_per_s": 3.38, "debye_temperature_K": 443, "minimum_lattice_thermal_conductivity_W_per_m_K": 1.3}, "structure": {"cell": {"a": 17.254, "b": 3.294, "c": 23.09, "beta": 104.48}, "sites": [["Zn", "2a", 0, 0, 0], ["Zn", "2a", 0.0101, 0, 0.3823], ["Zn", "2a", 0.0729, 0, 0.8836], ["Zn", "2a", 0.0871, 0, 0.6122], ["Zn", "2a", 0.151, 0, 0.1157], ["Zn", "2a", 0.3331, 0, 0.0012], ["Zn", "2a", 0.3508, 0, 0.3904], ["Zn", "2a", 0.4236, 0, 0.6093], ["Zn", "2a", 0.4978, 0, 0.4991], ["Zn", "2a", 0.7397, 0, 0.8906], ["Zn", "2a", 0.8137, 0, 0.1154], ["Zn", "2a", 0.8308, 0, 0.4989], ["In", "2a", 0.0774, 0, 0.243], ["In", "2a", 0.2459, 0, 0.7528], ["In", "2a", 0.4133, 0, 0.2495], ["In", "2a", 0.581, 0, 0.7479], ["In", "2a", 0.7502, 0, 0.2532], ["In", "2a", 0.9158, 0, 0.7458], ["Ga", "2a", 0.1634, 0, 0.4987], ["Ga", "2a", 0.4022, 0, 0.8805], ["Ga", "2a", 0.4778, 0, 0.1082], ["Ga", "2a", 0.6657, 0, 0.9994], ["Ga", "2a", 0.6806, 0, 0.3809], ["Ga", "2a", 0.7607, 0, 0.617], ["O", "2a", 0.0308, 0, 0.1027], ["O", "2a", 0.0404, 0, 0.7958], ["O", "2a", 0.0614, 0, 0.5027], ["O", "2a", 0.1118, 0, 0.9985], ["O", "2a", 0.1232, 0, 0.7021], ["O", "2a", 0.1395, 0, 0.4047], ["O", "2a", 0.1781, 0, 0.2043], ["O", "2a", 0.2048, 0, 0.596], ["O", "2a", 0.3087, 0, 0.9034], ["O", "2a", 0.3203, 0, 0.2995], ["O", "2a", 0.3666, 0, 0.0969], ["O", "2a", 0.3754, 0, 0.7968], ["O", "2a", 0.3847, 0, 0.4969], ["O", "2a", 0.4499, 0, 0.0126], ["O", "2a", 0.4531, 0, 0.7006], ["O", "2a", 0.4679, 0, 0.404], ["O", "2a", 0.5065, 0, 0.196], ["O", "2a", 0.5288, 0, 0.595], ["O", "2a", 0.6321, 0, 0.9082], ["O", "2a", 0.6479, 0, 0.2978], ["O", "2a", 0.6952, 0, 0.0893], ["O", "2a", 0.7089, 0, 0.7996], ["O", "2a", 0.7139, 0, 0.5009], ["O", "2a", 0.7707, 0, 0.9937], ["O", "2a", 0.7859, 0, 0.7012], ["O", "2a", 0.7894, 0, 0.4016], ["O", "2a", 0.8417, 0, 0.2033], ["O", "2a", 0.8563, 0, 0.5968], ["O", "2a", 0.9586, 0, 0.9008], ["O", "2a", 0.9883, 0, 0.2938]], "relaxed_in": "r²SCAN", "starting_structure": "a calculated one from the Open Quantum Materials Database"}, "ground_state": {"method": "r²SCAN", "program": "dft", "energy_above_hull_meV_per_atom": 29, "magnetic_order": "none"}, "notes_on_the_results": {"notes": ["The remaining notes are on the crystal's structure and ground state.", "Another structure of this formula, one from the Materials Project in space group P6_3/mmc, lies 14 meV per atom below the crystal."]}, "run_times": {"this_property": ["r²SCAN relaxation in a fixed cell for the elastic constants, 9 runs (54 atoms, 40 k-points): from 42 s (5 steps) to 3.1 min (8 steps) on 16 vCPUs, summing to 19 min."]}}